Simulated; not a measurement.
{"formula": "BaSr3Au2", "space_group": "C2/m", "property": "plasma frequency and Fermi velocity", "method": {"name": "r²SCAN", "program": "The DFT code and BoltzTraP2 26.3.1", "known_error": "In our tests on 28 metals, its plasma frequencies missed the measured ones by 13% in the median and were mostly too high, most of all in the magnets Fe and FeSn, at 1.7 and 2.6 times the measured."}, "notes": ["BoltzTraP2 interpolated the bands from 2431 irreducible k-points. The sums over the Fermi surface are at 300 K, without spin–orbit coupling. The plasma frequency is Drude's, unscreened. All electrons are taken to have one mean free path λ, which isn't calculated. Correlations that make electrons heavier are left out.", "These are the figures of the magnetic order that is given, and can change much with that order."], "caution": "The crystal's structure or ground state is in some doubt; see the notes after the results.", "structure": {"cell": {"a": 21.21, "b": 4.298, "c": 11.544, "beta": 114.91}, "sites": [["Ba", "4i", 0.1138, 0, 0.143], ["Sr", "4i", 0.0109, 0, 0.679], ["Sr", "4i", 0.327, 0, 0.1044], ["Sr", "4i", 0.3222, 0, 0.4418], ["Au", "4i", 0.2462, 0, 0.7908], ["Au", "4i", 0.4805, 0, 0.1099]], "relaxed_in": "r²SCAN", "starting_structure": "a calculated one from the Alexandria database"}, "values": {"plasma_frequency_eV": 1.84, "rms_fermi_velocity_1e5_m_per_s": 2.92, "resistivity_times_mean_free_path_1e-16_ohm_m2": 46.2, "lowest_plasma_frequency_eV": 1.8, "highest_plasma_frequency_eV": 1.92, "resistivity_times_mean_free_path_along_best_axis_1e-16_ohm_m2": 45.1, "resistivity_times_mean_free_path_along_worst_axis_1e-16_ohm_m2": 47.0, "spin_polarisation_of_current_percent": -6}, "ground_state": {"method": "r²SCAN", "program": "dft", "energy_above_hull_meV_per_atom": 52, "magnetic_order": "ferromagnetic", "kind_of_order_is_decided_in_this_method": false}, "notes_on_the_results": {"notes": ["The plasma frequency is 1.92 eV at 6° from c, 1.81 at 6° from the normal to the bc plane and 1.80 along b, with a root mean square of 1.84.", "The resistivity times λ is 45.1 × 10⁻¹⁶ Ω m² at 7° from the normal to the ab plane, 46.6 along b and 47.0 at 7° from a, with a harmonic mean of 46.2.", "The mean plasma frequency is 1.26 eV for the majority spin and 1.34 eV for the minority spin, which add in squares. In these sums the two spins have 0.27 and 0.33 states per eV and atom, with root-mean-square velocities of 2.98 and 2.87 × 10⁵ m/s. With one relaxation time, the current's spin polarisation is 6%, in favour of the minority spin.", "The remaining notes are on the crystal's structure and ground state.", "The magnetic order is undecided, since no order with opposed spins was tried. DFT often gives a metal weak moments that the real one lacks, so this one's may not be real."]}, "run_times": {"this_property": ["r²SCAN single point with band energies, 14 runs (12 atoms, 225 k-points, spin-polarised): from 65 s (bands at 56 k-points) to 2.4 min (bands at 486 k-points) on 16 vCPUs, summing to 23 min.", "BoltzTraP2, band interpolation and Boltzmann transport, 5 runs (12 atoms, 17 bands): from 3 s (319 irreducible k-points) to 27 s (2,431 irreducible k-points) on 4 vCPUs (Intel Xeon), summing to 48 s.", "Together these used 6.2 vCPU-hours."]}}